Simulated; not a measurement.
{"material": "amorphous Si₉₁Ge₉ oxide", "family": "silicate glasses and oxynitrides", "design": {"base": "Si", "second": "Ge", "second_percent": 9, "third": null, "third_percent": 0, "fourth": null, "fourth_percent": 0, "nitrogen": 0}, "nominal_atomic_percent": {"Ge": 3.0, "O": 66.67, "Si": 30.33}, "method": "One cell of this glass, which learned potentials quenched from the melt and DFT then relaxed. One cell's values scatter about the glass's. Springs kept the hot anions from pairing. So fast a quench leaves more disorder than a real glass has, and the composition may really crystallise or unmix. VASP then calculated the cells in r²SCAN+rVV10 at one k-point, without spin. A cell counts as relaxed if no force is over 0.15 eV/Å. A learned potential proposes how the ions follow a strain or a field, and directions in which it slides are pinned. That can leave one cell's modulus a fifth too high. The moduli are Voigt's averages, an upper bound. Neighbours are counted within 1.32 times the cation's usual distance to its three nearest anions, and their means are over the cations. The mean bond length averages each kind of bond's median. The formation energy is from the elements' crystals and molecules, whose runs had their own cutoff and k-meshes, with no correction. The electrons' responses are plain r²SCAN's. The spectrum is of independent electrons on a finer mesh, with the empty bands raised by HSE06's shift. Tauc's line is fitted where α is 30,000 to 100,000 per cm, and no gap is given where it ends well below the cells' lowest transitions. The index is at 633 nm, from ε∞ in a finite field, with that spectrum's dispersion.", "check_against_measurements": {"summary": "Against measurements on dense films and bulk glasses of oxides and oxynitrides, this method's mean error, and its root-mean-square error in a change, were: density 1% low and 5% (45 cases); Young's modulus 18% low and 21% (29 cases); index 1% high and 3% (34 cases); dielectric constant κ 3% low and 37% (76 cases); Tauc gap 13% low and 23% (31 cases, and 1 with no value). Over amorphous materials of all sorts, they were 1% high and 2% for 50 bond lengths, and 1% high and 13% for 53 coordination numbers. No formation energy or thermal conductivity was compared.", "properties": {"density": {"bar": "met", "least_change_taken_as_resolved": "12%"}, "Young's modulus": {"bar": "missed, with an error in a change of 21% (23% among films), against a bar of 11% and 64% for predicting no change", "least_change_taken_as_resolved": "26%"}, "refractive index": {"bar": "missed, with an error in a change of 4.1% among films, against a bar of 3.5% and 19% for predicting no change", "least_change_taken_as_resolved": "7%"}, "dielectric constant κ": {"bar": "missed, with an error in a change of 37% (45% among films), against a bar of 15% and 90% for predicting no change", "least_change_taken_as_resolved": "45%"}, "Tauc gap": {"bar": "missed, with an error in a change of 23%, against a bar of 9% and 39% for predicting no change", "least_change_taken_as_resolved": "26%"}, "mean bond length": {"bar": "missed, with an error in a change of 2.7% among films, against a bar of 2% and 22% for predicting no change", "least_change_taken_as_resolved": "4%"}, "mean coordination number": {"bar": "missed, with an error in a change of 13% (15% among films), against a bar of 10% and 69% for predicting no change", "least_change_taken_as_resolved": "17%"}}}, "atoms_in_the_cell": {"Ge": 3, "O": 66, "Si": 30}, "density_g_per_cm3": 2.236, "youngs_modulus_gpa": 54.936, "mean_coordination": 4.0, "mean_bond_length_angstrom": 1.63, "formation_energy_ev_per_atom": -2.87, "static_dielectric_constant": 3.625, "refractive_index": 1.451, "bulk_modulus_gpa": 31.727, "shear_modulus_gpa": 22.674, "electronic_dielectric_constant": 2.084, "hse06_gap_between_levels_at_gamma_ev": 6.55, "failures": [], "structure_from_the_learned_potential": {"cubic_cell_side_angstrom": 11.653, "positions_angstrom": {"Ge": [[1.606, 1.593, 2.652], [2.62, 5.938, 1.932], [3.664, 2.05, 5.244]], "O": [[8.333, 0.507, 6.901], [5.669, 3.048, 0.734], [7.455, 1.828, 10.899], [1.985, 10.247, 5.077], [0.649, 9.941, 0.062], [3.841, 9.31, 3.406], [9.14, 9.724, 2.009], [2.352, 10.841, 7.591], [0.399, 0.31, 6.117], [7.521, 4.304, 5.221], [3.577, 1.127, 8.717], [5.011, 10.646, 7.837], [11.401, 2.648, 9.076], [3.002, 5.528, 3.617], [1.534, 0.205, 1.596], [4.986, 1.043, 10.86], [9.279, 5.039, 7.112], [5.851, 7.671, 2.566], [2.498, 5.472, 6.27], [1.368, 2.922, 1.549], [10.452, 8.092, 0.405], [9.725, 10.439, 11.234], [3.07, 1.763, 3.613], [0.858, 4.21, 10.907], [1.59, 4.303, 8.369], [7.416, 10.939, 8.957], [2.536, 2.897, 6.274], [0.259, 1.549, 3.74], [3.484, 7.384, 1.516], [10.519, 7.665, 3.035], [8.452, 6.637, 9.044], [10.467, 7.404, 7.592], [6.56, 5.447, 1.242], [8.812, 0.665, 1.227], [10.115, 2.165, 5.704], [7.537, 1.743, 4.729], [4.005, 0.569, 6.081], [9.772, 0.084, 4.649], [6.6, 8.512, 8.294], [0.684, 6.397, 4.528], [2.664, 11.488, 10.887], [5.574, 3.434, 9.855], [2.845, 7.729, 5.175], [1.312, 8.574, 3.203], [4.182, 4.306, 7.87], [5.178, 2.912, 5.262], [8.368, 7.176, 1.827], [0.903, 6.316, 1.906], [10.876, 5.297, 9.163], [0.249, 0.71, 10.832], [11.171, 8.937, 9.58], [9.958, 2.327, 11.183], [6.553, 7.891, 0.071], [8.231, 3.308, 1.278], [9.523, 9.946, 7.798], [7.197, 10.459, 0.385], [6.37, 3.56, 3.105], [2.998, 4.747, 0.732], [6.855, 3.997, 7.693], [5.425, 9.771, 10.22], [5.86, 6.007, 9.054], [7.114, 6.44, 6.801], [2.802, 2.48, 10.94], [9.801, 0.583, 9.114], [0.292, 9.432, 7.014], [4.816, 9.6, 1.075]], "Si": [[1.262, 11.433, 0.042], [4.48, 8.478, 2.182], [6.989, 6.961, 8.35], [6.827, 7.021, 1.427], [11.1, 1.022, 5.016], [0.336, 4.131, 9.368], [3.762, 11.634, 7.568], [6.125, 9.978, 8.789], [6.011, 9.438, 0.012], [8.797, 11.334, 8.216], [8.815, 1.141, 5.502], [0.393, 7.234, 3.159], [2.005, 3.564, 0.196], [7.722, 4.931, 6.672], [10.768, 8.935, 8.003], [8.623, 2.032, 0.358], [2.266, 6.237, 4.912], [5.929, 2.337, 10.967], [10.753, 1.518, 10.028], [3.464, 1.121, 10.336], [2.495, 8.995, 4.229], [5.596, 4.45, 8.622], [6.641, 3.096, 4.601], [9.793, 6.086, 8.254], [8.712, 10.754, 0.824], [9.616, 8.177, 1.808], [6.736, 3.887, 1.598], [2.713, 4.206, 7.227], [10.923, 9.333, 11.118], [1.232, 10.613, 6.462]]}}, "structure_relaxed_by_dft": {"cubic_cell_side_angstrom": 11.627, "positions_angstrom": {"Ge": [[1.607, 1.599, 2.644], [2.633, 5.938, 1.907], [3.659, 2.044, 5.231]], "O": [[8.302, 0.51, 6.882], [5.65, 3.011, 0.737], [7.457, 1.799, 10.889], [1.96, 10.247, 5.055], [0.644, 9.903, 0.069], [3.83, 9.3, 3.415], [9.123, 9.695, 2.009], [2.343, 10.824, 7.574], [0.385, 0.33, 6.122], [7.515, 4.299, 5.201], [3.58, 1.128, 8.692], [5.0, 10.61, 7.807], [11.377, 2.65, 9.052], [3.029, 5.535, 3.593], [1.511, 0.21, 1.589], [4.984, 1.004, 10.841], [9.266, 5.023, 7.102], [5.832, 7.662, 2.561], [2.54, 5.439, 6.239], [1.386, 2.936, 1.55], [10.411, 8.059, 0.393], [9.702, 10.418, 11.208], [3.08, 1.744, 3.597], [0.871, 4.204, 10.883], [1.583, 4.304, 8.341], [7.392, 10.921, 8.95], [2.516, 2.866, 6.267], [0.268, 1.576, 3.745], [3.472, 7.399, 1.494], [10.491, 7.624, 3.025], [8.434, 6.617, 9.037], [10.43, 7.39, 7.56], [6.514, 5.436, 1.212], [8.815, 0.668, 1.251], [10.074, 2.175, 5.698], [7.505, 1.742, 4.705], [4.014, 0.563, 6.06], [9.749, 0.094, 4.629], [6.583, 8.488, 8.301], [0.695, 6.353, 4.508], [2.659, 11.443, 10.856], [5.584, 3.39, 9.832], [2.82, 7.722, 5.183], [1.301, 8.545, 3.2], [4.175, 4.256, 7.865], [5.16, 2.928, 5.266], [8.335, 7.146, 1.812], [0.909, 6.295, 1.881], [10.855, 5.298, 9.16], [0.252, 0.696, 10.789], [11.141, 8.915, 9.55], [9.952, 2.33, 11.17], [6.521, 7.89, 0.063], [8.205, 3.313, 1.278], [9.492, 9.93, 7.777], [7.183, 10.454, 0.386], [6.332, 3.574, 3.098], [3.028, 4.744, 0.71], [6.849, 3.976, 7.671], [5.391, 9.769, 10.202], [5.845, 5.97, 9.048], [7.094, 6.422, 6.796], [2.808, 2.464, 10.916], [9.771, 0.591, 9.095], [0.287, 9.415, 6.991], [4.805, 9.616, 1.091]], "Si": [[1.257, 11.395, 0.038], [4.465, 8.481, 2.183], [6.967, 6.937, 8.348], [6.792, 7.006, 1.412], [11.069, 1.041, 5.011], [0.341, 4.131, 9.35], [3.759, 11.608, 7.547], [6.105, 9.958, 8.777], [5.987, 9.445, 0.017], [8.768, 11.317, 8.199], [8.783, 1.142, 5.483], [0.391, 7.195, 3.144], [2.024, 3.563, 0.189], [7.712, 4.918, 6.654], [10.737, 8.918, 7.975], [8.619, 2.032, 0.374], [2.28, 6.218, 4.896], [5.927, 2.298, 10.948], [10.731, 1.521, 10.003], [3.464, 1.101, 10.313], [2.478, 8.983, 4.227], [5.589, 4.412, 8.608], [6.618, 3.101, 4.586], [9.774, 6.073, 8.241], [8.698, 10.734, 0.831], [9.586, 8.142, 1.803], [6.703, 3.882, 1.588], [2.711, 4.181, 7.211], [10.893, 9.302, 11.09], [1.219, 10.605, 6.447]]}}, "run_times": ["melt and quench on the learned potential PET-MAD-S 1.6, 4 runs (99 atoms): 3,213 to 8,505 s each on 4 vCPUs (AMD EPYC, Intel Xeon).", "r²SCAN+rVV10 relaxation in VASP, 6 runs (99 atoms): 401 to 1,337 s each on 16 vCPUs (AMD EPYC, Intel Xeon).", "r²SCAN response to a field in VASP, 4 runs (99 atoms): 747 to 1,928 s each on 16 vCPUs (AMD EPYC, Intel Xeon).", "r²SCAN response to a field in VASP (again, by damped steps, as the Born charges had missed their sum rule), 2 runs (99 atoms): 2,657 to 3,435 s each on 16 vCPUs (AMD EPYC).", "r²SCAN+rVV10 force constants in VASP, 4 runs (99 atoms): 870 to 1,631 s each on 16 vCPUs (AMD EPYC, Intel Xeon).", "r²SCAN+rVV10 elastic constants in VASP, 6 runs (99 atoms): 1,456 to 2,350 s each on 16 vCPUs (AMD EPYC, Intel Xeon).", "HSE06 levels in VASP, 4 runs (99 atoms): 140 to 197 s each on 16 vCPUs (AMD EPYC, Intel Xeon).", "r²SCAN optical spectrum in VASP, 4 runs (99 atoms): 503 to 664 s each on 16 vCPUs (AMD EPYC, Intel Xeon).", "melt and quench on the learned potential PET-MAD-S 1.6 (with VASP's single points, to correct its pressure), 2 runs (99 atoms): 4,852 to 5,868 s each on 4 vCPUs (AMD EPYC)."]}